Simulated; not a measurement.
{"formula": "SrMg2Pd2", "space_group": "I4/mmm", "property": "orbital make-up of the electronic states", "method": {"name": "r²SCAN, with Löwdin's projections of the states", "program": "our DFT code", "known_error": "In our tests on 61 crystals, our DFT code and VASP agreed within 0.05 eV on a centre and 1 point on a share nine times in ten, but another choice of orbitals often changes a share by 10 to 60% of itself, and typically moves a centre by 0.1 eV, or by 0.3 for an early metal's d and 0.7 for a metal's p."}, "notes": ["Our DFT code projects the states on free atoms' orbitals, made orthogonal by Löwdin's method, and our own script averages over energy, so counts and shares are approximate.", "A shell's centre is the mean energy of the middle 80% of its filled states, over all its element's atoms, and its marks are the means around their 10% and 90% points. Its count includes its share of the bonds, so a formally empty shell has one too.", "Energies are from the Fermi level, and states are counted down to −12 eV. A shell may have gaps between its marks, so its centre is a mean and needn't be a level. Weight in a distant band can pull a mark far out, and the centre too.", "Densities of states are of both spins, and are converged to about 5%, except beside narrow peaks and in dips. Those at the Fermi level are averaged over about 0.1 eV, so beside a steep edge they take in its tail.", "The empty d shell of Sr is projected on for the shares, and not for the counts.", "The d shell of Sr is wide enough to take in part of the neighbours' states, so its weight at the Fermi level can be too high."], "caution": "Some of these results are doubtful; see the notes after them.", "structure": {"cell": {"a": 4.565, "c": 21.53}, "sites": [["Sr", "4e", 0, 0, 0.134], ["Mg", "4c", 0, 0.5, 0], ["Mg", "4e", 0, 0, 0.3088], ["Pd", "4d", 0, 0.5, 0.25], ["Pd", "4e", 0, 0, 0.4334]], "relaxed_in": "r²SCAN", "starting_structure": "a calculated one from the Alexandria database"}, "values": {"filled_shells": {"Pd 4d": {"electrons_per_atom": 9.7, "centre_eV": -3.0, "lower_mark_eV": -3.9, "upper_mark_eV": -2.3}}, "states_at_the_fermi_level_per_eV_per_atom": 0.46, "mean_states_per_eV_per_atom_in_ranges_from_the_fermi_level": {"−1.5 to 0 eV": 0.33, "−0.3 to 0 eV": 0.36, "0 to 0.3 eV": 0.45, "0 to 1.5 eV": 0.53}, "shares_at_the_fermi_level_percent": {"Sr 4d": 25, "Pd 4d": 16, "the rest": 59}, "states_at_the_fermi_level_per_eV_per_atom_of_its_element": {"Sr 4d": 0.57, "Pd 4d": 0.19}}, "ground_state": {"method": "r²SCAN", "program": "our DFT code", "energy_above_hull_meV_per_atom": 73, "magnetic_order": "none"}, "notes_on_the_results": {"notes": ["Within 1.5 eV of the Fermi level the density of states, per eV and atom and averaged over about 0.1 eV, is highest (0.65) at +1.20 eV. Within 1.5 eV of the Fermi level it is lowest (0.20) at −0.90 eV.", "The rest of the states lies in shells that aren't named, such as most elements' outer s, or in no orbital, as between the atoms. At the Fermi level it is so large that the named shells are a poor description. Most metals' empty p shells aren't projected on, so their neighbours' counts and shares take in part of that weight."]}, "run_times": {"this_property": ["Our DFT code, r²SCAN single point with density of states, 2 runs (10 atoms, 8×8×8 k-mesh, 15×15×15 k-mesh for the density of states): 24 to 50 s each on 16 vCPUs.", "Of these, the runs added for the analysis of the shells (methods run: r²SCAN) used 6.4 vCPU-minutes.", "Of these, the runs added for the analysis of the Fermi level (methods run: r²SCAN) used 13 vCPU-minutes.", "A calculation may also rest on runs that weren't added for it."]}}